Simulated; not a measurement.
{"formula": "Ti6FeZn", "space_group": "I4/mmm", "property": "magnetic ground state among collinear orders", "method": {"name": "r²SCAN", "program": "dft", "known_error": "On metals of V to Ni other than oxides and halides in our tests, it told rightly whether a magnet has a net moment or is an antiferromagnet in 82 of 96, made strong magnets' net moments 14% too large on average, and gave moments to 13 of 22 that have no magnetic order. Its competing phases and elements may have used any of our builds. Put on one zero, their energies agreed within 0.13 meV per atom in nine of ten, but about one magnetic run in fifty ended in another state."}, "notes": ["The moments are spins alone, and a site's is that within a sphere whose radius is about 0.4 of its atom's shortest bond.", "A label such as Ti1 counts that element's sites, in the structure's order.", "Moments that are too large can reverse the polarisation's sign, as they do in iron.", "r²SCAN puts the magnetic metals Cr, Fe and Co too low in energy beside many of their compounds, so one that has been made can seem unstable, most of all where that element is among its competing phases.", "In our tests r²SCAN made most magnetic metals' net moments too large, a few by over half. A weak moment can be several times too large, and even a large one may not be real."], "caution": "Some of these results are doubtful; see the notes after them.", "structure": {"cell": {"a": 4.233, "c": 14.137}, "sites": [["Ti", "4e", 0, 0, 0.249], ["Ti", "8g", 0, 0.5, 0.1135], ["Fe", "2a", 0, 0, 0], ["Zn", "2b", 0, 0, 0.5]], "relaxed_in": "r²SCAN", "starting_structure": "a calculated one from the Alexandria database"}, "values": {"magnetic_order": "ferrimagnetic", "kind_of_order_is_decided_in_this_method": false, "net_moment_μB_per_formula_unit": 0.56, "magnetisation_T": 0.051, "site_moments_μB": {"Ti1": -0.12, "Ti2": 0.43, "Fe": -1.72, "Zn": 0.04}, "spin_polarisation_at_fermi_level_percent": -11, "list_of_orders": [{"order": "parallel spins on Fe", "energy_meV_per_magnetic_atom": 0}, {"order": "spins opposed in none of the Fe–Fe pairs at 4.23 Å and all at 7.68 Å", "energy_meV_per_magnetic_atom": 3.9}, {"order": "spins opposed in 1/4 of the Fe–Fe pairs at 4.23 Å and 1/4 at 7.68 Å", "energy_meV_per_magnetic_atom": 36}, {"order": "spins opposed in all of the Fe–Fe pairs at 4.23 Å and half at 7.68 Å", "energy_meV_per_magnetic_atom": 38}]}, "ground_state": {"method": "r²SCAN", "program": "dft", "energy_above_hull_meV_per_atom": 71}, "notes_on_the_results": {"notes": ["By their coarse meshes of k-points, the list's energies can be several meV off.", "The polarisation is averaged over about 0.1 eV, and is negative since it favours the minority spin.", "The magnetic order is undecided, since the lowest states are too close to rank with confidence. One of them has opposed spins and no net moment, and the values are for another. The largest moments, on Fe, are outweighed by an opposed spin that is spread over the other atoms and between them.", "No state is clearly lower than this one, of those found from 11 collinear starts. The list's distances and energies, per Fe, are from rougher runs with fewer k-points, on the structure relaxed from parallel spins. With the two compared states relaxed and with the full k-points, the best other state lies 0.1 meV per Fe lower. That is so slight that the state that parallel spins led to is shown by convention. The list leaves out further states, from +70 up."]}}